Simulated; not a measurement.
{"formula": "Ba2AgGe3", "space_group": "Fmmm", "property": "orbital make-up of the electronic states", "method": {"name": "r²SCAN, with Löwdin's projections of the states", "program": "our DFT code", "known_error": "In our tests on 61 crystals, our DFT code and VASP agreed within 0.05 eV on a centre and 1 point on a share nine times in ten, but another choice of orbitals often changes a share by 10 to 60% of itself, and typically moves a centre by 0.1 eV, or by 0.3 for an early metal's d and 0.7 for a metal's p."}, "notes": ["Our DFT code projects the states on free atoms' orbitals, made orthogonal by Löwdin's method, and our own script averages over energy, so counts and shares are approximate.", "A shell's centre is the mean energy of the middle 80% of its filled states, over all its element's atoms, and its marks are the means around their 10% and 90% points. Its count includes its share of the bonds, so a formally empty shell has one too.", "Energies are from the Fermi level, and states are counted down to −12 eV, or −17 for Ba 5p, Ge 4s and Ge 4p. A shell may have gaps between its marks, so its centre is a mean and needn't be a level. Weight in a distant band can pull a mark far out, and the centre too.", "Densities of states are of both spins, and are converged to about 5%, except beside narrow peaks and in dips. Those at the Fermi level are averaged over about 0.1 eV, so beside a steep edge they take in its tail.", "The rest of the states lies in shells that aren't named, such as most elements' outer s, or in no orbital, as between the atoms. Most metals' empty p shells aren't projected on, so their neighbours' counts and shares take in part of that weight.", "The empty d shell of Ba is projected on for the shares, and not for the counts.", "The d shell of Ba is wide enough to take in part of the neighbours' states, so its weight at the Fermi level can be too high.", "These states are calculated without spin–orbit coupling, which would split Ba 5p."], "values": {"filled_shells": {"Ba 5p": {"electrons_per_atom": 6.0, "centre_eV": -13.94, "lower_mark_eV": -14.2, "upper_mark_eV": -13.3}, "Ag 4d": {"electrons_per_atom": 9.8, "centre_eV": -5.34, "lower_mark_eV": -5.8, "upper_mark_eV": -4.7}, "Ge 4s": {"electrons_per_atom": 1.5, "centre_eV": -8.63, "lower_mark_eV": -10.7, "upper_mark_eV": -4.3}, "Ge 4p": {"electrons_per_atom": 3.4, "centre_eV": -2.6, "lower_mark_eV": -7.5, "upper_mark_eV": -0.7}}, "states_at_the_fermi_level_per_eV_per_atom": 0.17, "mean_states_per_eV_per_atom_in_ranges_from_the_fermi_level": {"−1.5 to 0 eV": 0.36, "−0.3 to 0 eV": 0.11, "0 to 0.3 eV": 0.35, "0 to 1.5 eV": 0.42}, "shares_at_the_fermi_level_percent": {"Ba 5d": 44, "Ge 4p": 42, "Ge 4s": 3, "Ag 4d": 1, "the rest": 9}, "states_at_the_fermi_level_per_eV_per_atom_of_its_element": {"Ba 5d": 0.22, "Ag 4d": 0.014, "Ge 4s": 0.011, "Ge 4p": 0.14}}, "structure": {"cell": {"a": 8.881, "b": 9.915, "c": 15.324}, "sites": [["Ba", "8f", 0.25, 0.25, 0.25], ["Ba", "8h", 0, 0.2458, 0], ["Ag", "8i", 0, 0, 0.3336], ["Ge", "8i", 0, 0, 0.1625], ["Ge", "16n", 0.2457, 0, 0.0815]], "relaxed_in": "r²SCAN", "starting_structure": "a calculated one, made by putting other elements into a structure from the Materials Project or the Crystallography Open Database and relaxing it with the learned potential PET-OMat"}, "ground_state": {"method": "r²SCAN", "program": "our DFT code", "energy_above_hull_meV_per_atom": 0, "magnetic_order": "none"}, "notes_on_the_results": {"notes": ["Within 1.5 eV of the Fermi level the density of states, per eV and atom and averaged over about 0.1 eV, is highest (0.67) at the lower end of that range. Within 1.5 eV of the Fermi level it is lowest (0.11) at −0.15 eV."]}, "run_times": {"this_property": ["Our DFT code, r²SCAN single point with density of states, 2 runs (12 atoms, 6×6×6 k-mesh, 11×11×11 k-mesh for the density of states): 46 to 54 s each on 16 vCPUs (AMD EPYC).", "Of these, the runs added for the analysis of the shells (methods run: r²SCAN) used 12 vCPU-minutes.", "Of these, the runs added for the analysis of the Fermi level (methods run: r²SCAN) used 14 vCPU-minutes.", "A calculation may also rest on runs that weren't added for it."]}}